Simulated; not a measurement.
{"formula": "NaYSe2", "space_group": "R-3m", "property": "relaxed structure and formation energy", "method": {"name": "r²SCAN+rVV10", "program": "dft", "known_error": "On compounds with a large volume per atom in our tests, it missed measured formation enthalpies by 0.06 eV per atom and volumes by 1.7% on average. Its competing phases and elements may have used any of our builds. Put on one zero, their energies agreed within 0.13 meV per atom in nine of ten, but about one magnetic run in fifty ended in another state."}, "notes": ["A learned potential took the relaxation's first steps, and DFT finished it. No distortion of lower symmetry was looked for, except any that an order of spins or orbitals brings, so the crystal may be unstable against one.", "The hull is built from a list of measured and predicted phases of these elements, in the same method. Most of those were relaxed by a learned potential and then loosely by DFT, which in a few left the potential's cell as it was.", "In our tests the cohesive energies of 22 transition metals missed by 0.4 eV per atom on average, and a compound carries its elements' errors in proportion.", "The formation energy is relative to bcc Na, hcp Y (ferromagnetic in r²SCAN+rVV10, unlike the real metal; the moments lower that metal by about 40 meV per Y atom) and trigonal Se.", "Our list of phases has no other structure of this formula, so none was compared.", "The gap in r²SCAN+rVV10 is typically 20 to 30% too narrow, by our tests."], "values": {"formation_energy_eV_per_atom": -1.995, "energy_above_hull_meV_per_atom": 0, "cohesive_energy_eV_per_atom": 4.71, "band_gap_eV": 2.22, "gap_is_direct": false, "least_direct_gap_eV": 3.19, "density_g_per_cm3": 4.45, "volume_Å3_per_atom": 25.16, "magnetic_order": "none", "dimensions_of_bonding": 3, "is_polar": false, "nearest_neighbours_Å": {"Y–Se": 2.86, "Na–Se": 3.0}, "neighbours": {"Na": "6 Se at 3.00 Å [NaSe₆ octahedron, angles 87 to 93°]", "Y": "6 Se at 2.86 Å [YSe₆ octahedron]", "Se": "3 Y at 2.86 Å and 3 Na at 3.00 Å"}, "lowest_mixture_of_other_formulas": [{"formula": "Y2Se3", "space_group": "Fddd", "share_of_atoms": 0.625, "formation_energy_eV_per_atom": -2.192, "structure_is_from": "the Materials Project"}, {"formula": "Na2Se", "space_group": "Fm-3m", "share_of_atoms": 0.375, "formation_energy_eV_per_atom": -1.253, "structure_is_from": "the Materials Project"}], "energy_above_that_mixture_meV_per_atom": -155}, "structure": {"cell": {"a": 4.114, "c": 20.597}, "sites": [["Na", "3a", 0, 0, 0], ["Y", "3b", 0, 0, 0.5], ["Se", "6c", 0, 0, 0.2444]], "relaxed_in": "r²SCAN+rVV10", "before_relaxation": {"source": "a calculated one from the Materials Project", "space_group": "R-3m", "cell": {"a": 4.124, "c": 20.766}, "sites": [["Na", "3a", 0, 0, 0], ["Y", "3b", 0, 0, 0.5], ["Se", "6c", 0, 0, 0.244]]}}, "notes_on_the_results": {"notes": ["Through its 6 Se, Na shares edges with 6 Na and 6 Y, and corners with 6 Y. Through its 6 Se, Y shares edges with 6 Na and 6 Y, and corners with 6 Na.", "The relaxed crystal is itself among the listed phases, one from the Materials Project, and the Materials Project or the COD lists a sample in its space group.", "No moments survive from a start with parallel spins.", "The band gap is indirect, from Γ to the zone-boundary point k = (0, 0.5, 1). The least direct gap lies at the zone-boundary point k = (0, 0.5, 1). Here k is in the reciprocal axes of the conventional cell."]}, "run_times": {"relaxation_and_ground_state": ["r²SCAN+rVV10 single point, 2 runs (4 atoms): 5 s (108 k-points, spin-polarised) and 6 s (400 k-points) on 4 vCPUs (AMD EPYC).", "r²SCAN+rVV10 relaxation (4 atoms, 108 k-points, 5 steps): 8 s on 4 vCPUs (AMD EPYC).", "r²SCAN+rVV10 single point with band energies, 2 runs (4 atoms, 108 k-points): 5 s (bands at 68 k-points) and 5 s (bands at 9 k-points) on 4 vCPUs (AMD EPYC).", "Together these used 1.9 vCPU-minutes."]}}